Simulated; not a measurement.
{"formula": "MgNi3F8", "space_group": "R-3m", "property": "orbital make-up of the electronic states", "method": {"name": "r²SCAN+U+rVV10 (U = 2.4 eV on Ni), with Löwdin's projections of the states", "program": "our DFT code", "known_error": "In our tests on eleven compounds of Cr to Ni, VASP's U, which acts on other orbitals than our DFT code's, gave the d states 1 to 9 points more of the valence edge, in one made the lowest empty state another band's, and moved the d states' centre up by up to 0.4 eV and the anion's p down by up to 0.6 in the five where those were compared, while another choice of orbitals often changes a share by 10 to 60% of itself."}, "notes": ["Our DFT code projects the states on free atoms' orbitals, made orthogonal by Löwdin's method, and our own script averages over energy, so counts and shares are approximate.", "A shell's centre is the mean energy of the middle 80% of its filled states, over all its element's atoms, and its marks are the means around their 10% and 90% points. Its count includes its share of the bonds, so a formally empty shell has one too.", "What a shell has below the lowest energy that is counted, as in the 2s bands of N, O and F, is left out, so its count can be short.", "Energies are from the valence-band top, and states are counted down to −12 eV. A shell may have gaps between its marks, so its centre is a mean and needn't be a level. Weight in a distant band can pull a mark far out, and the centre too.", "The U lowers the filled states of the shell that it acts on and raises the empty ones, so these figures depend on its size.", "The shares of the highest filled and the lowest empty state are means over any states that are degenerate with them. Those within 0.3 eV can differ, since a flatter band nearby can outweigh that state.", "The rest of the states lies in shells that aren't named, such as most elements' outer s, or in no orbital, as between the atoms. Most metals' empty p shells aren't projected on, so their neighbours' counts and shares take in part of that weight.", "The remaining notes are on the crystal's structure and ground state.", "In our tests on five chlorides and bromides, the gap in r²SCAN with a U was up to 1.5 eV too narrow. We have tested no fluoride, whose gap may be several eV too narrow.", "r²SCAN+U+rVV10 can choose the wrong magnetic order, or give one to a crystal that really has none."], "caution": "The crystal's structure or ground state is in some doubt; see the notes after the results.", "structure": {"cell": {"a": 6.156, "c": 12.263}, "sites": [["Mg", "3a", 0, 0, 0], ["Ni", "9e", 0.5, 0, 0], ["F", "6c", 0, 0, 0.2547], ["F", "18h", 0.1657, 0.8343, 0.0769]], "relaxed_in": "r²SCAN+U+rVV10 (U = 2.4 eV on Ni)", "starting_structure": "a calculated one from the Alexandria database"}, "values": {"filled_shells": {"Ni 3d": {"electrons_per_atom": 8.1, "centre_eV": -1.6, "lower_mark_eV": -4.7, "upper_mark_eV": -0.3}, "F 2p": {"electrons_per_atom": 5.7, "centre_eV": -3.03, "lower_mark_eV": -4.8, "upper_mark_eV": -0.9}}, "shares_within_0.3_eV_of_the_valence_band_top_percent": {"Ni 3d": 61, "F 2p": 38, "the rest": 1}, "shares_within_0.3_eV_of_the_conduction_band_bottom_percent": {"Ni 3d": 90, "F 2p": 8, "the rest": 2}, "shares_of_the_highest_filled_state_percent": {"F 2p": 60, "Ni 3d": 39}, "shares_of_the_lowest_empty_state_percent": {"Ni 3d": 89, "F 2p": 6, "the rest": 5}, "other_spins_edge_below_the_valence_band_top_eV": 0.03, "other_spins_edge_above_the_conduction_band_bottom_eV": 0.56, "top_and_bottom_have_opposite_spins": true}, "ground_state": {"method": "r²SCAN+U+rVV10", "program": "our DFT code", "energy_above_hull_meV_per_atom": 106, "magnetic_order": "ferromagnetic", "kind_of_order_is_decided_in_this_method": false}, "notes_on_the_results": {"notes": ["The remaining notes are on the crystal's structure and ground state.", "The magnetic order is undecided, since the lowest states are too close to rank with confidence.", "The gap depends on the order: in r²SCAN+U+rVV10 and on the same k-points, another state, with opposed spins and no net moment, has a gap that is 0.16 eV wider."]}, "run_times": {"this_property": ["Our DFT code, r²SCAN+U+rVV10 single point with density of states (12 atoms, 5×5×5 k-mesh, 12×12×12 k-mesh for the density of states, spin-polarised): 28 s on 16 vCPUs (AMD EPYC)."]}}